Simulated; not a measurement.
{"formula": "Nb2SiS10", "space_group": "P2_12_12", "property": "band gap and magnetic moments under pressure", "method": {"name": "r²SCAN+rVV10, from cells of slightly less and more volume with the shape and atoms relaxed, at 0 K", "program": "dft", "known_error": "In our tests of r²SCAN on nine mostly stiff crystals without moments, the gap's dE/d ln V was on average 1.0 eV from the measured one and its dE/dP 7 meV per GPa, though a soft crystal's error per GPa can be many times that, and those tests say nothing of a magnet's slopes."}, "notes": ["Its molecules, chains or layers are only weakly bound to one another, so the modulus, and any slope per GPa, is rough.", "The remaining notes are on the crystal's structure and ground state.", "r²SCAN+rVV10 can choose the wrong magnetic order, or give one to a crystal that really has none."], "caution": "Some of these results are doubtful; see the notes after them.", "structure": {"cell": {"a": 13.152, "b": 13.803, "c": 7.051}, "sites": [["Nb", "4c", 0.0779, 0.2424, 0.4249], ["Nb", "4c", 0.2016, 0.7488, 0.4278], ["Si", "4c", 0.0587, 0.6539, 0.1054], ["S", "4c", 0.0581, 0.6211, 0.4027], ["S", "4c", 0.0628, 0.818, 0.65], ["S", "4c", 0.066, 0.8805, 0.3854], ["S", "4c", 0.0726, 0.5304, 0.9256], ["S", "4c", 0.071, 0.2618, 0.0671], ["S", "4c", 0.1507, 0.3513, 0.6747], ["S", "4c", 0.1728, 0.1106, 0.5929], ["S", "4c", 0.194, 0.7308, 0.0685], ["S", "4c", 0.2018, 0.3803, 0.4057], ["S", "4c", 0.2255, 0.1368, 0.3234]], "relaxed_in": "r²SCAN+rVV10", "starting_structure": "a guess, made by putting other elements into another crystal's structure, and relaxing or resizing it with learned potentials"}, "values": {"gap_slope_with_pressure_meV_per_GPa": -49.3, "gap_slope_with_log_volume_eV": 0.66, "least_direct_gap_slope_with_log_volume_eV": 0.52, "log_moment_slope_with_log_volume": 0.31, "hydrostatic_bulk_modulus_GPa": 13.3}, "ground_state": {"method": "r²SCAN+rVV10", "program": "dft", "energy_above_hull_meV_per_atom": 27, "band_gap_eV": 0.59, "magnetic_order": "antiferromagnetic"}, "notes_on_the_results": {"notes": ["With 2% less and more volume (steps of 0.02 in ln V), and the shape and atoms relaxed, in the same magnetic order, the pressure changes by +0.29 and −0.24 GPa, which is a bulk modulus of 13.3 GPa. Each 1% of volume changes a by 0.02%, b by 0.56% and c by 0.41%.", "The r²SCAN+rVV10 gap changes by −13 meV when squeezed and by +13 meV when stretched, so dE/d ln V is 0.66 eV and dE/dP is −49.3 meV per GPa.", "The least direct gap changes by −10 meV when squeezed and by +10 meV when stretched, so its dE/d ln V is 0.52 eV and its dE/dP is −38.8 meV per GPa.", "The integral of the spin density's size, which is 0.08 μB per atom, changes by −0.61% when squeezed and by +0.62% when stretched, so d ln m/d ln V is 0.31.", "A slope of under 1 eV in the volume is within the method's error, so even its sign is unsure.", "The remaining notes are on the crystal's structure and ground state.", "Where a spin is spread over several atoms, as here, the gap in r²SCAN+rVV10 was typically about half of HSE06's in our tests."]}, "run_times": {"this_property": ["r²SCAN+rVV10 relaxation in a fixed cell, 6 runs (52 atoms, 32 k-points, spin-polarised): from 84 s (1 step) to 4.7 min (7 steps) on 16 vCPUs, summing to 18 min.", "r²SCAN+rVV10 single point with band energies, 3 runs (52 atoms, 32 k-points, spin-polarised): from 63 s (bands at 11 k-points) to 1.7 min (bands at 23 k-points) on 16 vCPUs (Intel Xeon), summing to 4.1 min.", "Together these used 6.0 vCPU-hours."]}}